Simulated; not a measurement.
{"subject": "A step of wet etching: the Si–N bond of Si(NHSiH₃)F₂–NHSiH₃, attacked in water by HF₂⁻ with NH₄⁺, with 3 further water molecules", "context": "The cluster is a free molecule that stands for one site of silicon nitride, with no lattice to hold it. The etchant is met in buffered HF. Clusters and etchants are crossed systematically, so this needn't be a workable etch, and one step's rate isn't a film's etch rate.", "cluster_smiles": "F[Si:1](F)(N[SiH3])[NH:2][SiH3]", "etchant_smiles": "[F-:3].F.[NH4+]", "numbered_atoms": "1 is the centre, 2 leaves it, and 3 or an atom like it attacks. Protons on N, O, S and halogens are free to move, so the names are of the starting forms.", "total_charge": 0, "method": {"search": "A learned potential (OrbMol-v2), with a correction for the solvent that we fitted to DFT, searched at random for the complexes, intermediates and saddles, with protons passing directly or by way of the other molecules. It kept only paths on which the named etchant breaks the named bond, though a water may bind the centre too, and which leave the cluster's other bonds whole. So an attack by another of the molecules, on another bond or on a capping group may be faster. Most of that search ran on a quicker network that we taught to copy the potential, which then refined the lowest. All structures are closed shells, so no path by way of radicals, or of the solid's own electrons and holes, was searched.", "structures_and_vibrations": "B3LYP-D4 in PySCF, in a C-PCM continuum of water with SMD's radii (but at least 2 Å for metals), then converged the lowest candidates, followed each saddle downhill to both its ends by relaxations in short steps, and gave the vibrations, by differences of its forces. Its basis is def2-SVP on H to F, and def2-TZVP on heavier atoms without the main groups' f functions, with diffuse functions on N, chalcogens and halogens. Every structure, vibration and energy here is from DFT or beyond. ", "energies": "Final energies are single points by PySCF, in the def2-TZVPD basis with density fitting, in SMD's continuum of water at 25 °C, with SMD18's radii for Br and I and at least 2 Å for each metal. Elements past Kr have def2's scalar-relativistic core potentials, and there is no other relativity, no spin–orbit coupling and no counterpoise correction. The second continuum is C-PCM, with 1.2 times the van der Waals radii (1.32 Å for H, and at least 2.4 Å for metals) and no surface tensions. The values in a vacuum are on the same structures. There most ions with two or more negative charges don't bind their last electrons, which only the basis holds in. CCSD(T) is a composite estimate of its basis limit in a vacuum, with ωB97M-V's solvation energy added: Hartree–Fock in quadruple zeta, MP2's correlation extrapolated from triple and quadruple zeta (both by PySCF), and Psi4's DLPNO-CCSD(T) less its local MP2 in triple zeta, with its normal cut-offs, but for a tight one on pairs and looser ones on triples. The bases are jun-cc-pV(n+d)Z for H, B to F and Al to Cl, cc-pwCVnZ for the d block, and aug-cc-pwCVnZ less its highest diffuse shell for the heavier p block, with core potentials from Cu on. The d block's outer cores and the heavier p block's d shells are correlated, and other cores are frozen. On 14 small reactions of ours, the local approximation was 0.014 eV (0.6% of their mean size) from canonical CCSD(T) on average, and at most 0.04 eV (3%), and bound every complex a little too weakly.", "charges_and_bond_orders": "Charges, Wiberg's bond orders (both in intrinsic atomic orbitals) and frontier levels are ωB97M-V's in SMD. Atoms are numbered by their lines in that point's own structure, and angles are in degrees.", "free_energies": "A free energy adds to each method's energy the zero-point and thermal terms of a rigid rotor and harmonic oscillator, with Grimme's free-rotor entropy for soft modes, at 1 mol/L. Each state is the lowest arrangement that was found for it, with no symmetry number or entropy of conformers, so values are for one bond. Changes of conformer and of hydrogen bonds, the moves of protons away from an intermediate's centre or within the reactants' and products' complexes, and a metal's uptake of water are all taken to be fast.", "barriers_and_rates": "The barrier is the largest rise in free energy along the path, from the separate reactants, their complex, or any intermediate that is reached before that rise's top. B3LYP-D4, with estimated thermal terms, judges which minima off the path are so reached. But where such a minimum seemed deep enough to raise the barrier, and its way in lay within about 30 kJ/mol of that top, ωB97M-V at 25 °C settles it for all methods. Every method's barrier is along the path that is lowest by ωB97M-V, which needn't be its own lowest. Rates are Eyring's, with no tunnelling or recrossing. The continuum is that of pure water at 25 °C at every temperature, which is a rough stand-in for a hot or concentrated bath, and its own entropy is counted in the energy. Bringing molecules together costs a gas's entropy here, so a barrier from the separate reactants probably grows too fast with temperature, by roughly 15 kJ/mol in 100 K, and these rates give no reliable activation energy."}, "known_errors": "These calculations missed their check against measurements, in every method. On 31 measured rates of molecules in water, ωB97M-V's barriers are 13 kJ/mol (17%) off on average, which is over a hundredfold in rate. It orders 49 of 53 clearly different pairs of molecules' rates rightly, but its differences are about as far off as the measured ones are large. Against 19 etch rates of Si, Ge and their compounds, each taken as one site's barrier, it's 27 kJ/mol (30%) off, and orders only 16 of 21 clear pairs rightly, so it doesn't predict selectivities. Its 22 activation energies are 30 kJ/mol (51%) too low on average. No molecule tested an oxidation, fluoride's attack on Si, or any bond of Si or Ge but Si–O, and nothing tested HfO₂, ZrO₂, a low-k film or any III–V compound but AlN. For Si–N bonds, ωB97M-V's barriers are 38 kJ/mol (40%) too low on average against six etch rates of silicon nitride, and they wrongly make it faster than silica in dilute HF. In our own tests, three new searches in place of the one, with an earlier and less thorough way of following them up, moved 102 barriers by 4 kJ/mol (6%) on average, 13 of them by over 10, and by at most 26. Converging and vibrating the structures again in a triple-zeta basis on every atom moved 21 smaller cases' barriers by 1.2 kJ/mol (1.4%) on average, and by at most 4. The forces leave out the grid's response. Adding it, on a finer grid, moved 34 structures' free energies by 0.3 kJ/mol on average (0.4% of a typical barrier), and by at most 3.", "separate_reactants": {"about": "The zero of every level is the cluster alone at 1 mol/L, and the etchant together with its waters at 1 mol/L, each in the continuum. That leaves out the coming together of HF₂⁻ and NH₄⁺ from a dilute bath, whose free energy is +11 kJ/mol by ωB97M-V at 1 mol/L, from three waters round each.", "cluster": {"centre": "Si2", "centre's_charge": 1.96, "centre's_neighbours": [{"atoms": "Si2–N6", "group": "NH(Si), which leaves", "length_ang": 1.686, "bond_order": 0.83, "charge": -1.21, "hydrogen_bonds_accepted": 0}, {"atoms": "Si2–F1", "group": "F", "length_ang": 1.614, "bond_order": 0.62, "charge": -0.58, "hydrogen_bonds_accepted": 0, "angle_from_the_leaving_atom": 106}, {"atoms": "Si2–F3", "group": "F", "length_ang": 1.614, "bond_order": 0.62, "charge": -0.58, "hydrogen_bonds_accepted": 0, "angle_from_the_leaving_atom": 114}, {"atoms": "Si2–N4", "group": "NH(Si)", "length_ang": 1.686, "bond_order": 0.83, "charge": -1.21, "hydrogen_bonds_accepted": 0, "angle_from_the_leaving_atom": 114}], "highest_filled_eV": -10.273, "lowest_empty_eV": 0.793}, "etchant_with_its_waters": {"molecules": "HF₂⁻ + NH₄⁺ + 3 H₂O", "highest_filled_eV": -11.541}}, "mechanism": "associative: the centre takes a new group, and the bond breaks afterwards", "lowest_path_found": [{"point": "the reactants' complex", "molecules": "Si₃H₈N₂F₂ + HF₂⁻ + NH₄⁺ + 3 H₂O", "free_energy_at_25_C_kJ_per_mol": {"ωB97M-V": 24.2, "PBE0-D3(BJ)": 21.1, "r²SCAN-D4": 20.9, "LC-ωPBE-D3(BJ)": 25.5, "ωB97M-V in C-PCM": 26.0}, "energy_without_thermal_terms_by_ωB97M-V_kJ_per_mol": -27.1, "centre": "Si2", "centre's_charge": 1.94, "centre's_neighbours": [{"atoms": "Si2–N6", "group": "NH(Si), which leaves", "length_ang": 1.681, "bond_order": 0.85, "charge": -1.21, "hydrogen_bonds_accepted": 0}, {"atoms": "Si2–F1", "group": "F", "length_ang": 1.627, "bond_order": 0.59, "charge": -0.57, "hydrogen_bonds_accepted": 1, "angle_from_the_leaving_atom": 106}, {"atoms": "Si2–F3", "group": "F", "length_ang": 1.616, "bond_order": 0.62, "charge": -0.58, "hydrogen_bonds_accepted": 0, "angle_from_the_leaving_atom": 114}, {"atoms": "Si2–N4", "group": "NH(Si)", "length_ang": 1.679, "bond_order": 0.86, "charge": -1.21, "hydrogen_bonds_accepted": 0, "angle_from_the_leaving_atom": 115}]}, {"point": "saddle 1", "what": "Between the two ends of its descents, Si2–F8 forms.", "unstable_mode_per_cm": "46i", "that_mode_mostly_changes": ["Si2–F8"], "free_energy_at_25_C_kJ_per_mol": {"ωB97M-V": 34.9, "PBE0-D3(BJ)": 36.8, "r²SCAN-D4": 31.7, "LC-ωPBE-D3(BJ)": 37.8, "ωB97M-V in C-PCM": 38.4}, "energy_without_thermal_terms_by_ωB97M-V_kJ_per_mol": -18.8, "centre": "Si2", "centre's_charge": 1.95, "centre's_neighbours": [{"atoms": "Si2–N6", "group": "NH(Si), which leaves", "length_ang": 1.7, "bond_order": 0.79, "charge": -1.2, "hydrogen_bonds_accepted": 1}, {"atoms": "Si2–F1", "group": "F", "length_ang": 1.613, "bond_order": 0.62, "charge": -0.58, "hydrogen_bonds_accepted": 0, "angle_from_the_leaving_atom": 111}, {"atoms": "Si2–F3", "group": "F", "length_ang": 1.619, "bond_order": 0.61, "charge": -0.59, "hydrogen_bonds_accepted": 0, "angle_from_the_leaving_atom": 105}, {"atoms": "Si2–N4", "group": "NH(Si)", "length_ang": 1.689, "bond_order": 0.83, "charge": -1.2, "hydrogen_bonds_accepted": 0, "angle_from_the_leaving_atom": 119}, {"atoms": "Si2–F8", "group": "F", "length_ang": 2.775, "bond_order": 0.06, "charge": -0.6, "hydrogen_bonds_accepted": 2, "angle_from_the_leaving_atom": 73}]}, {"point": "intermediate 1", "what": "an adduct", "molecules": "Si₃H₈N₂F₃⁻ + HF + NH₄⁺ + 3 H₂O", "free_energy_at_25_C_kJ_per_mol": {"ωB97M-V": 0.3, "PBE0-D3(BJ)": 3.3, "r²SCAN-D4": -2.8, "LC-ωPBE-D3(BJ)": 2.4, "ωB97M-V in C-PCM": 4.9}, "energy_without_thermal_terms_by_ωB97M-V_kJ_per_mol": -65.8, "centre": "Si2", "centre's_charge": 1.9, "centre's_neighbours": [{"atoms": "Si2–N6", "group": "NH(Si), which leaves", "length_ang": 1.744, "bond_order": 0.72, "charge": -1.19, "hydrogen_bonds_accepted": 1}, {"atoms": "Si2–F1", "group": "F", "length_ang": 1.731, "bond_order": 0.45, "charge": -0.63, "hydrogen_bonds_accepted": 0, "angle_from_the_leaving_atom": 90}, {"atoms": "Si2–F3", "group": "F", "length_ang": 1.649, "bond_order": 0.58, "charge": -0.6, "hydrogen_bonds_accepted": 0, "angle_from_the_leaving_atom": 118}, {"atoms": "Si2–N4", "group": "NH(Si)", "length_ang": 1.725, "bond_order": 0.76, "charge": -1.19, "hydrogen_bonds_accepted": 0, "angle_from_the_leaving_atom": 124}, {"atoms": "Si2–F8", "group": "F", "length_ang": 1.749, "bond_order": 0.45, "charge": -0.62, "hydrogen_bonds_accepted": 1, "angle_from_the_leaving_atom": 91}]}, {"point": "saddle 2", "what": "Between the two ends of its descents, H14 moves from O13 to N4 and H31 moves from F9 to O13.", "unstable_mode_per_cm": "1086i", "that_mode_mostly_changes": ["N4–H14", "O13–H14"], "free_energy_at_25_C_kJ_per_mol": {"ωB97M-V": 21.5, "PBE0-D3(BJ)": 17.5, "r²SCAN-D4": 7.2, "LC-ωPBE-D3(BJ)": 19.0, "ωB97M-V in C-PCM": 26.4}, "energy_without_thermal_terms_by_ωB97M-V_kJ_per_mol": -38.7, "centre": "Si2", "centre's_charge": 1.92, "centre's_neighbours": [{"atoms": "Si2–N6", "group": "NH(Si), which leaves", "length_ang": 1.716, "bond_order": 0.79, "charge": -1.19, "hydrogen_bonds_accepted": 0}, {"atoms": "Si2–F1", "group": "F", "length_ang": 1.642, "bond_order": 0.6, "charge": -0.6, "hydrogen_bonds_accepted": 0, "angle_from_the_leaving_atom": 122}, {"atoms": "Si2–F3", "group": "F", "length_ang": 1.723, "bond_order": 0.46, "charge": -0.63, "hydrogen_bonds_accepted": 0, "angle_from_the_leaving_atom": 91}, {"atoms": "Si2–N4", "group": "NH(Si)", "length_ang": 1.798, "bond_order": 0.61, "charge": -1.08, "hydrogen_bonds_accepted": 1, "angle_from_the_leaving_atom": 122}, {"atoms": "Si2–F8", "group": "F", "length_ang": 1.722, "bond_order": 0.48, "charge": -0.63, "hydrogen_bonds_accepted": 1, "angle_from_the_leaving_atom": 92}], "other_changing_bonds": [{"atoms": "N4–H14", "length_ang": 1.321, "bond_order": 0.4}, {"atoms": "F9–H31", "length_ang": 1.233, "bond_order": 0.33}, {"atoms": "O13–H14", "length_ang": 1.201, "bond_order": 0.44}, {"atoms": "O13–H31", "length_ang": 1.128, "bond_order": 0.51}]}, {"point": "intermediate 2", "what": "an adduct", "molecules": "Si₃H₉N₂F₃ + F⁻ + NH₄⁺ + 3 H₂O", "free_energy_at_25_C_kJ_per_mol": {"ωB97M-V": -1.7, "PBE0-D3(BJ)": 0.5, "r²SCAN-D4": -8.5, "LC-ωPBE-D3(BJ)": -0.6, "ωB97M-V in C-PCM": 5.5}, "energy_without_thermal_terms_by_ωB97M-V_kJ_per_mol": -77.6, "note": "It's the same molecule as intermediate 5, but for its conformer and any protons away from the centre, with a like group named as the one that leaves. So no saddle need be crossed between them.", "centre": "Si2", "centre's_charge": 1.94, "centre's_neighbours": [{"atoms": "Si2–N6", "group": "NH(Si), which leaves", "length_ang": 1.707, "bond_order": 0.82, "charge": -1.18, "hydrogen_bonds_accepted": 0}, {"atoms": "Si2–F1", "group": "F", "length_ang": 1.635, "bond_order": 0.61, "charge": -0.59, "hydrogen_bonds_accepted": 0, "angle_from_the_leaving_atom": 124}, {"atoms": "Si2–F3", "group": "F", "length_ang": 1.701, "bond_order": 0.5, "charge": -0.63, "hydrogen_bonds_accepted": 0, "angle_from_the_leaving_atom": 92}, {"atoms": "Si2–N4", "group": "NH₂(Si)", "length_ang": 1.847, "bond_order": 0.55, "charge": -0.99, "hydrogen_bonds_accepted": 0, "angle_from_the_leaving_atom": 124}, {"atoms": "Si2–F8", "group": "F", "length_ang": 1.722, "bond_order": 0.47, "charge": -0.61, "hydrogen_bonds_accepted": 1, "angle_from_the_leaving_atom": 92}]}, {"point": "saddle 3", "what": "Between the two ends of its descents, Si2–F9 forms.", "unstable_mode_per_cm": "102i", "that_mode_mostly_changes": ["Si2–F9"], "free_energy_at_25_C_kJ_per_mol": {"ωB97M-V": 11.5, "PBE0-D3(BJ)": 24.2, "r²SCAN-D4": 9.3, "LC-ωPBE-D3(BJ)": 17.6, "ωB97M-V in C-PCM": 22.9}, "energy_without_thermal_terms_by_ωB97M-V_kJ_per_mol": -58.3, "centre": "Si2", "centre's_charge": 1.92, "centre's_neighbours": [{"atoms": "Si2–N6", "group": "NH(Si), which leaves", "length_ang": 1.727, "bond_order": 0.78, "charge": -1.17, "hydrogen_bonds_accepted": 0}, {"atoms": "Si2–F1", "group": "F", "length_ang": 1.643, "bond_order": 0.57, "charge": -0.61, "hydrogen_bonds_accepted": 0, "angle_from_the_leaving_atom": 109}, {"atoms": "Si2–F3", "group": "F", "length_ang": 1.691, "bond_order": 0.51, "charge": -0.62, "hydrogen_bonds_accepted": 0, "angle_from_the_leaving_atom": 91}, {"atoms": "Si2–N4", "group": "NH₂(Si)", "length_ang": 1.918, "bond_order": 0.49, "charge": -0.93, "hydrogen_bonds_accepted": 0, "angle_from_the_leaving_atom": 155}, {"atoms": "Si2–F8", "group": "F", "length_ang": 1.684, "bond_order": 0.52, "charge": -0.62, "hydrogen_bonds_accepted": 0, "angle_from_the_leaving_atom": 93}, {"atoms": "Si2–F9", "group": "F", "length_ang": 2.62, "bond_order": 0.09, "charge": -0.65, "hydrogen_bonds_accepted": 3, "angle_from_the_leaving_atom": 86}]}, {"point": "intermediate 3", "what": "an adduct", "molecules": "Si₃H₉N₂F₄⁻ + NH₄⁺ + 3 H₂O", "free_energy_at_25_C_kJ_per_mol": {"ωB97M-V": -35.4, "PBE0-D3(BJ)": -20.8, "r²SCAN-D4": -37.2, "LC-ωPBE-D3(BJ)": -27.3, "ωB97M-V in C-PCM": -28.9}, "energy_without_thermal_terms_by_ωB97M-V_kJ_per_mol": -113.9, "note": "It's the same molecule as intermediate 4, but for its conformer and any protons away from the centre, with a like group named as the one that leaves. So no saddle need be crossed between them.", "centre": "Si2", "centre's_charge": 1.91, "centre's_neighbours": [{"atoms": "Si2–N6", "group": "NH(Si), which leaves", "length_ang": 1.808, "bond_order": 0.62, "charge": -1.17, "hydrogen_bonds_accepted": 1}, {"atoms": "Si2–F1", "group": "F", "length_ang": 1.699, "bond_order": 0.5, "charge": -0.63, "hydrogen_bonds_accepted": 0, "angle_from_the_leaving_atom": 92}, {"atoms": "Si2–F3", "group": "F", "length_ang": 1.728, "bond_order": 0.46, "charge": -0.61, "hydrogen_bonds_accepted": 1, "angle_from_the_leaving_atom": 91}, {"atoms": "Si2–N4", "group": "NH₂(Si)", "length_ang": 2.012, "bond_order": 0.4, "charge": -0.93, "hydrogen_bonds_accepted": 0, "angle_from_the_leaving_atom": 92}, {"atoms": "Si2–F8", "group": "F", "length_ang": 1.688, "bond_order": 0.53, "charge": -0.63, "hydrogen_bonds_accepted": 0, "angle_from_the_leaving_atom": 96}, {"atoms": "Si2–F9", "group": "F", "length_ang": 1.735, "bond_order": 0.48, "charge": -0.61, "hydrogen_bonds_accepted": 1, "angle_from_the_leaving_atom": 175}], "imaginary_modes_counted_as_real_per_cm": ["33i"]}, {"point": "intermediate 4", "what": "an adduct", "molecules": "Si₃H₉N₂F₄⁻ + NH₄⁺ + 3 H₂O", "free_energy_at_25_C_kJ_per_mol": {"ωB97M-V": -34.1, "PBE0-D3(BJ)": -22.5, "r²SCAN-D4": -37.1, "LC-ωPBE-D3(BJ)": -28.5, "ωB97M-V in C-PCM": -24.8}, "energy_without_thermal_terms_by_ωB97M-V_kJ_per_mol": -115.2, "note": "It's the same molecule as intermediate 3, but for its conformer and any protons away from the centre, with a like group named as the one that leaves. So no saddle need be crossed between them.", "centre": "Si2", "centre's_charge": 1.91, "centre's_neighbours": [{"atoms": "Si2–N6", "group": "NH₂(Si), which leaves", "length_ang": 2.012, "bond_order": 0.4, "charge": -0.93, "hydrogen_bonds_accepted": 0}, {"atoms": "Si2–F1", "group": "F", "length_ang": 1.7, "bond_order": 0.5, "charge": -0.63, "hydrogen_bonds_accepted": 0, "angle_from_the_leaving_atom": 88}, {"atoms": "Si2–F3", "group": "F", "length_ang": 1.703, "bond_order": 0.52, "charge": -0.64, "hydrogen_bonds_accepted": 0, "angle_from_the_leaving_atom": 85}, {"atoms": "Si2–N4", "group": "NH(Si)", "length_ang": 1.812, "bond_order": 0.61, "charge": -1.18, "hydrogen_bonds_accepted": 1, "angle_from_the_leaving_atom": 92}, {"atoms": "Si2–F8", "group": "F", "length_ang": 1.726, "bond_order": 0.46, "charge": -0.6, "hydrogen_bonds_accepted": 1, "angle_from_the_leaving_atom": 88}, {"atoms": "Si2–F9", "group": "F", "length_ang": 1.714, "bond_order": 0.49, "charge": -0.6, "hydrogen_bonds_accepted": 1, "angle_from_the_leaving_atom": 174}]}, {"point": "saddle 4", "what": "Between the two ends of its descents, Si2–N6 breaks.", "unstable_mode_per_cm": "66i", "that_mode_mostly_changes": ["Si2–N6"], "free_energy_at_25_C_kJ_per_mol": {"ωB97M-V": -22.7, "PBE0-D3(BJ)": -5.6, "r²SCAN-D4": -22.5, "LC-ωPBE-D3(BJ)": -10.0, "ωB97M-V in C-PCM": -10.9}, "energy_without_thermal_terms_by_ωB97M-V_kJ_per_mol": -93.4, "centre": "Si2", "centre's_charge": 1.97, "centre's_neighbours": [{"atoms": "Si2–N6", "group": "NH₂(Si), which leaves", "length_ang": 2.87, "bond_order": 0.08, "charge": -1.0, "hydrogen_bonds_accepted": 0}, {"atoms": "Si2–F1", "group": "F", "length_ang": 1.679, "bond_order": 0.54, "charge": -0.59, "hydrogen_bonds_accepted": 1, "angle_from_the_leaving_atom": 73}, {"atoms": "Si2–F3", "group": "F", "length_ang": 1.643, "bond_order": 0.58, "charge": -0.61, "hydrogen_bonds_accepted": 0, "angle_from_the_leaving_atom": 171}, {"atoms": "Si2–N4", "group": "NH(Si)", "length_ang": 1.731, "bond_order": 0.75, "charge": -1.19, "hydrogen_bonds_accepted": 0, "angle_from_the_leaving_atom": 81}, {"atoms": "Si2–F8", "group": "F", "length_ang": 1.706, "bond_order": 0.5, "charge": -0.61, "hydrogen_bonds_accepted": 1, "angle_from_the_leaving_atom": 85}, {"atoms": "Si2–F9", "group": "F", "length_ang": 1.71, "bond_order": 0.49, "charge": -0.6, "hydrogen_bonds_accepted": 1, "angle_from_the_leaving_atom": 83}]}, {"point": "the products' complex", "molecules": "Si₂H₄NF₄⁻ + SiH₅N + NH₄⁺ + 3 H₂O", "free_energy_at_25_C_kJ_per_mol": {"ωB97M-V": -46.2, "PBE0-D3(BJ)": -37.2, "r²SCAN-D4": -50.0, "LC-ωPBE-D3(BJ)": -34.3, "ωB97M-V in C-PCM": -43.3}, "energy_without_thermal_terms_by_ωB97M-V_kJ_per_mol": -115.7, "centre": "Si2", "centre's_charge": 1.99, "centre's_neighbours": [{"atoms": "Si2–N6", "group": "NH₂(Si), which leaves", "length_ang": 4.022, "bond_order": 0, "charge": -1.01, "hydrogen_bonds_accepted": 1}, {"atoms": "Si2–F1", "group": "F", "length_ang": 1.636, "bond_order": 0.6, "charge": -0.6, "hydrogen_bonds_accepted": 0}, {"atoms": "Si2–F3", "group": "F", "length_ang": 1.719, "bond_order": 0.49, "charge": -0.62, "hydrogen_bonds_accepted": 1}, {"atoms": "Si2–N4", "group": "NH(Si)", "length_ang": 1.724, "bond_order": 0.75, "charge": -1.19, "hydrogen_bonds_accepted": 1}, {"atoms": "Si2–F8", "group": "F", "length_ang": 1.711, "bond_order": 0.49, "charge": -0.62, "hydrogen_bonds_accepted": 1}, {"atoms": "Si2–F9", "group": "F", "length_ang": 1.637, "bond_order": 0.59, "charge": -0.6, "hydrogen_bonds_accepted": 0}]}], "barrier": {"at_25_C_kJ_per_mol": {"ωB97M-V": 34.9, "PBE0-D3(BJ)": 36.8, "r²SCAN-D4": 31.7, "LC-ωPBE-D3(BJ)": 37.8, "ωB97M-V in C-PCM": 38.4}, "range_over_the_methods_kJ_per_mol": 6.7, "that_range_as_percent_of_ωB97M-V's_barrier": 19, "by_ωB97M-V_it_runs": "from the separate reactants to saddle 1", "its_parts_by_ωB97M-V_kJ_per_mol": {"energy_in_a_vacuum": -19.0, "the_continuum": 0.1, "zero_point_energy": 3.6, "thermal_enthalpy": 1.9, "minus_T_times_entropy": 48.1}, "the_same_rise_by_the_structures'_B3LYP-D4_kJ_per_mol": 36.9}, "rates": [{"celsius": 25, "barrier_by_ωB97M-V_kJ_per_mol": 34.9, "log10_of_the_rate_per_second_with_1_mol_per_L_of_etchant_with_its_parts_together": {"ωB97M-V": 6.7, "PBE0-D3(BJ)": 6.4, "r²SCAN-D4": 7.2, "LC-ωPBE-D3(BJ)": 6.2, "ωB97M-V in C-PCM": 6.1}}, {"celsius": 80, "barrier_by_ωB97M-V_kJ_per_mol": 44.6, "log10_of_the_rate_per_second_with_1_mol_per_L_of_etchant_with_its_parts_together": {"ωB97M-V": 6.3, "PBE0-D3(BJ)": 6.0, "r²SCAN-D4": 6.7, "LC-ωPBE-D3(BJ)": 5.8, "ωB97M-V in C-PCM": 5.7}}], "another_path": {"mechanism": "associative: the centre takes a new group, and the bond breaks afterwards", "points": ["the reactants' complex", "saddle 1", "intermediate 1", {"point": "saddle 5", "what": "Between the two ends of its descents, H22 moves from O13 to N6 and H32 moves from F9 to O13.", "unstable_mode_per_cm": "804i", "that_mode_mostly_changes": ["N6–H22", "O13–H22"], "free_energy_at_25_C_kJ_per_mol": {"ωB97M-V": 18.5, "PBE0-D3(BJ)": 13.9, "r²SCAN-D4": 3.4, "LC-ωPBE-D3(BJ)": 16.1, "ωB97M-V in C-PCM": 28.3}, "energy_without_thermal_terms_by_ωB97M-V_kJ_per_mol": -46.0, "centre": "Si2", "centre's_charge": 1.92, "centre's_neighbours": [{"atoms": "Si2–N6", "group": "NH(Si), which leaves", "length_ang": 1.796, "bond_order": 0.62, "charge": -1.09, "hydrogen_bonds_accepted": 1}, {"atoms": "Si2–F1", "group": "F", "length_ang": 1.644, "bond_order": 0.6, "charge": -0.6, "hydrogen_bonds_accepted": 0, "angle_from_the_leaving_atom": 116}, {"atoms": "Si2–F3", "group": "F", "length_ang": 1.722, "bond_order": 0.46, "charge": -0.63, "hydrogen_bonds_accepted": 0, "angle_from_the_leaving_atom": 88}, {"atoms": "Si2–N4", "group": "NH(Si)", "length_ang": 1.717, "bond_order": 0.79, "charge": -1.18, "hydrogen_bonds_accepted": 0, "angle_from_the_leaving_atom": 122}, {"atoms": "Si2–F8", "group": "F", "length_ang": 1.724, "bond_order": 0.48, "charge": -0.62, "hydrogen_bonds_accepted": 1, "angle_from_the_leaving_atom": 91}], "other_changing_bonds": [{"atoms": "N6–H22", "length_ang": 1.37, "bond_order": 0.36}, {"atoms": "F9–H32", "length_ang": 1.357, "bond_order": 0.24}, {"atoms": "O13–H22", "length_ang": 1.163, "bond_order": 0.47}, {"atoms": "O13–H32", "length_ang": 1.059, "bond_order": 0.59}]}, {"point": "intermediate 5", "what": "an adduct", "molecules": "Si₃H₉N₂F₃ + F⁻ + NH₄⁺ + 3 H₂O", "free_energy_at_25_C_kJ_per_mol": {"ωB97M-V": 0.2, "PBE0-D3(BJ)": 3.7, "r²SCAN-D4": -5.5, "LC-ωPBE-D3(BJ)": 2.1, "ωB97M-V in C-PCM": 4.9}, "energy_without_thermal_terms_by_ωB97M-V_kJ_per_mol": -75.0, "note": "It's the same molecule as intermediate 2, but for its conformer and any protons away from the centre, with a like group named as the one that leaves. So no saddle need be crossed between them.", "centre": "Si2", "centre's_charge": 1.93, "centre's_neighbours": [{"atoms": "Si2–N6", "group": "NH₂(Si), which leaves", "length_ang": 1.842, "bond_order": 0.54, "charge": -0.97, "hydrogen_bonds_accepted": 0}, {"atoms": "Si2–F1", "group": "F", "length_ang": 1.692, "bond_order": 0.51, "charge": -0.64, "hydrogen_bonds_accepted": 0, "angle_from_the_leaving_atom": 89}, {"atoms": "Si2–F3", "group": "F", "length_ang": 1.639, "bond_order": 0.61, "charge": -0.59, "hydrogen_bonds_accepted": 0, "angle_from_the_leaving_atom": 113}, {"atoms": "Si2–N4", "group": "NH(Si)", "length_ang": 1.71, "bond_order": 0.8, "charge": -1.18, "hydrogen_bonds_accepted": 0, "angle_from_the_leaving_atom": 120}, {"atoms": "Si2–F8", "group": "F", "length_ang": 1.723, "bond_order": 0.47, "charge": -0.62, "hydrogen_bonds_accepted": 1, "angle_from_the_leaving_atom": 89}]}, {"point": "saddle 6", "what": "Between the two ends of its descents, Si2–F9 forms.", "unstable_mode_per_cm": "85i", "that_mode_mostly_changes": ["Si2–F9"], "free_energy_at_25_C_kJ_per_mol": {"ωB97M-V": 17.0, "PBE0-D3(BJ)": 30.0, "r²SCAN-D4": 13.7, "LC-ωPBE-D3(BJ)": 23.8, "ωB97M-V in C-PCM": 24.1}, "energy_without_thermal_terms_by_ωB97M-V_kJ_per_mol": -58.5, "centre": "Si2", "centre's_charge": 1.93, "centre's_neighbours": [{"atoms": "Si2–N6", "group": "NH₂(Si), which leaves", "length_ang": 1.914, "bond_order": 0.49, "charge": -0.93, "hydrogen_bonds_accepted": 0}, {"atoms": "Si2–F1", "group": "F", "length_ang": 1.673, "bond_order": 0.54, "charge": -0.63, "hydrogen_bonds_accepted": 0, "angle_from_the_leaving_atom": 86}, {"atoms": "Si2–F3", "group": "F", "length_ang": 1.659, "bond_order": 0.58, "charge": -0.6, "hydrogen_bonds_accepted": 0, "angle_from_the_leaving_atom": 147}, {"atoms": "Si2–N4", "group": "NH(Si)", "length_ang": 1.725, "bond_order": 0.72, "charge": -1.2, "hydrogen_bonds_accepted": 0, "angle_from_the_leaving_atom": 104}, {"atoms": "Si2–F8", "group": "F", "length_ang": 1.68, "bond_order": 0.52, "charge": -0.62, "hydrogen_bonds_accepted": 0, "angle_from_the_leaving_atom": 87}, {"atoms": "Si2–F9", "group": "F", "length_ang": 2.686, "bond_order": 0.1, "charge": -0.67, "hydrogen_bonds_accepted": 3, "angle_from_the_leaving_atom": 72}]}, "intermediate 4", "saddle 4", "the products' complex"], "barrier_at_25_C_kJ_per_mol": {"ωB97M-V": 34.9, "PBE0-D3(BJ)": 36.8, "r²SCAN-D4": 31.7, "LC-ωPBE-D3(BJ)": 37.8, "ωB97M-V in C-PCM": 38.4}}, "other_minima": [{"point": "intermediate 6", "what": "an adduct", "molecules": "Si₃H₁₀N₂F₄ + NH₃ + 3 H₂O", "free_energy_at_25_C_kJ_per_mol": {"ωB97M-V": -45.9, "PBE0-D3(BJ)": -32.4, "r²SCAN-D4": -46.0, "LC-ωPBE-D3(BJ)": -38.5, "ωB97M-V in C-PCM": -43.4}, "energy_without_thermal_terms_by_ωB97M-V_kJ_per_mol": -121.1, "centre": "Si2", "centre's_charge": 1.94, "centre's_neighbours": [{"atoms": "Si2–N6", "group": "NH₂(Si), which leaves", "length_ang": 1.955, "bond_order": 0.45, "charge": -0.94, "hydrogen_bonds_accepted": 0}, {"atoms": "Si2–F1", "group": "F", "length_ang": 1.687, "bond_order": 0.52, "charge": -0.62, "hydrogen_bonds_accepted": 0, "angle_from_the_leaving_atom": 90}, {"atoms": "Si2–F3", "group": "F", "length_ang": 1.689, "bond_order": 0.51, "charge": -0.64, "hydrogen_bonds_accepted": 0, "angle_from_the_leaving_atom": 89}, {"atoms": "Si2–N4", "group": "NH₂(Si)", "length_ang": 1.949, "bond_order": 0.45, "charge": -0.95, "hydrogen_bonds_accepted": 0, "angle_from_the_leaving_atom": 87}, {"atoms": "Si2–F8", "group": "F", "length_ang": 1.686, "bond_order": 0.52, "charge": -0.62, "hydrogen_bonds_accepted": 0, "angle_from_the_leaving_atom": 177}, {"atoms": "Si2–F9", "group": "F", "length_ang": 1.689, "bond_order": 0.51, "charge": -0.65, "hydrogen_bonds_accepted": 0, "angle_from_the_leaving_atom": 88}]}], "net_reaction": {"about": "That bond's reaction with the neutral reagent, between separate molecules in the continuum with no explicit water, each at 1 mol/L but for water, which is pure. Against eight measured equilibria, ωB97M-V's net reactions are 28 kJ/mol (109%) too favourable for the four in which HF replaces a borate's OH, and 6 (47%) off on average for the rest. Against the NBS tables (Wagman et al., J. Phys. Chem. Ref. Data 11, Suppl. 2, 1982), ωB97M-V in SMD hydrates a lone HF 14 kJ/mol (43%) too weakly, and a water 4 kJ/mol (16%) too strongly, which by itself makes the side with HF too high.", "smiles": "F + F[Si](F)(N[SiH3])N[SiH3] >> F[Si](F)(F)N[SiH3] + N[SiH3]", "free_energy_at_25_C_kJ_per_mol": {"ωB97M-V": -54.6, "PBE0-D3(BJ)": -50.3, "r²SCAN-D4": -60.8, "LC-ωPBE-D3(BJ)": -46.9, "CCSD(T)": -56.7, "ωB97M-V in C-PCM": -57.0}, "energy_without_thermal_terms_by_ωB97M-V_kJ_per_mol": -46.4}, "other_saddles_or_held_points": {"about": "These are the structures' own B3LYP-D4 energies, with no thermal terms, above the reactants' complex. None is on the paths above.", "list": [{"between": ["intermediate 6", "intermediate 4"], "is_a_saddle": true, "energy_kJ_per_mol": -30.6, "changing_bonds_ang": ["N–H 1.28", "N–H 1.33"]}, {"between": ["intermediate 6", "intermediate 3"], "is_a_saddle": true, "energy_kJ_per_mol": -30.4, "changing_bonds_ang": ["N–H 1.33", "N–H 1.28"]}, {"between": ["the products' complex", "an adduct"], "is_a_saddle": true, "energy_kJ_per_mol": -23.5, "changing_bonds_ang": ["Si–N 3.20"]}, {"between": ["an adduct", "an adduct"], "is_a_saddle": true, "energy_kJ_per_mol": -17.4, "changing_bonds_ang": ["N–H 1.43", "O–H 1.12"]}, {"between": ["the products' complex", "an adduct"], "is_a_saddle": true, "energy_kJ_per_mol": -8.3, "changing_bonds_ang": ["Si–N 2.77"]}, {"between": ["an adduct", "an adduct"], "is_a_saddle": true, "energy_kJ_per_mol": -7.3, "changing_bonds_ang": ["F–H 1.26", "O–H 1.29", "O–H 1.11", "O–H 1.14"]}, {"between": ["intermediate 5", "an adduct"], "is_a_saddle": true, "energy_kJ_per_mol": -6.3, "changing_bonds_ang": ["Si–O 2.79"]}, {"between": ["intermediate 2", "an adduct"], "is_a_saddle": true, "energy_kJ_per_mol": 0.3, "changing_bonds_ang": ["Si–O 2.69"]}]}, "starts_in_the_search": 9548, "series": ["SiF–NHSiH₃, with F or NHSiH₃ on the centre, in which what changes is the number of NHSiH₃ groups on the centre", "Si(NHSiH₃)F₂–NHSiH₃ with each etchant"], "structures_ang": {"the separate cluster": ["F 1.047 -1.564 2.110", "Si 0.684 -1.222 0.575", "F 1.247 -2.531 -0.185", "N -0.971 -1.162 0.260", "Si -2.126 0.134 0.426", "N 1.510 0.198 0.194", "Si 1.306 1.330 -1.116", "H -1.381 -2.060 -0.014", "H -3.137 -0.185 1.464", "H -2.832 0.370 -0.856", "H -1.376 1.348 0.819", "H 2.313 0.393 0.799", "H 1.155 2.708 -0.588", "H 0.088 0.936 -1.858", "H 2.475 1.307 -2.031"], "the reactants' complex": ["F -1.356 2.468 -0.784", "Si -1.743 0.930 -0.420", "F -3.276 0.894 -0.930", "N -1.758 0.622 1.231", "Si -3.020 0.744 2.422", "N -0.702 -0.045 -1.310", "Si 0.049 0.210 -2.859", "F 0.133 -2.550 2.393", "F 0.591 -0.309 2.544", "N 2.312 0.450 0.552", "O 1.519 2.961 -0.611", "O 2.466 -1.954 -0.964", "O -0.070 -2.738 -0.270", "H -0.853 0.320 1.630", "H -2.497 1.428 3.630", "H -4.142 1.524 1.850", "H -3.523 -0.592 2.833", "H -0.548 -0.986 -0.914", "H 1.491 0.541 -2.743", "H -0.078 -1.023 -3.673", "H -0.641 1.336 -3.534", "H 0.356 -1.489 2.483", "H 1.988 1.314 0.070", "H 1.650 0.196 1.320", "H 2.378 -0.352 -0.113", "H 3.238 0.624 0.954", "H 0.554 3.020 -0.709", "H 1.861 3.076 -1.511", "H 2.583 -1.961 -1.925", "H 1.565 -2.326 -0.805", "H -0.480 -3.569 -0.553", "H -0.047 -2.766 0.716"], "saddle 1": ["F -0.107 2.183 -1.156", "Si 1.067 1.121 -1.465", "F 1.249 1.321 -3.061", "N 2.540 1.551 -0.759", "Si 3.354 1.010 0.682", "N 0.502 -0.471 -1.274", "Si 0.640 -1.842 -2.347", "F 0.558 0.753 1.238", "F -0.691 2.473 2.106", "N -2.540 -0.256 -0.592", "O 0.220 -1.620 2.346", "O -3.050 2.120 0.842", "O -2.121 -2.406 1.173", "H 3.054 2.268 -1.278", "H 3.063 -0.417 0.940", "H 3.060 1.817 1.890", "H 4.809 1.156 0.406", "H 0.419 -0.726 -0.286", "H 2.037 -2.331 -2.481", "H -0.196 -2.925 -1.780", "H 0.145 -1.460 -3.690", "H -0.095 1.676 1.700", "H -2.764 0.616 -0.057", "H -1.628 -0.146 -1.062", "H -3.266 -0.432 -1.293", "H -2.463 -1.073 0.062", "H 0.993 -2.147 2.092", "H 0.390 -0.720 1.971", "H -2.227 2.295 1.353", "H -3.746 2.023 1.509", "H -1.250 -2.183 1.592", "H -1.961 -3.225 0.680"], "intermediate 1": ["F -1.921 2.038 -1.324", "Si -0.229 1.673 -1.328", "F 0.028 2.950 -2.339", "N -0.161 1.940 0.374", "Si -1.482 2.308 1.421", "N -0.576 0.127 -2.056", "Si -2.074 -0.318 -2.812", "F 1.486 1.339 -1.388", "F 2.351 0.488 2.486", "N -0.518 -1.673 0.400", "O -0.031 -0.722 3.007", "O 2.872 -0.217 0.266", "O 2.068 -2.815 -0.108", "H 0.744 1.820 0.826", "H -2.140 3.605 1.114", "H -2.539 1.263 1.428", "H -0.934 2.401 2.801", "H 0.240 -0.385 -2.394", "H -3.153 -0.534 -1.815", "H -1.834 -1.608 -3.512", "H -2.562 0.660 -3.817", "H 2.574 0.175 1.511", "H -1.329 -2.298 0.380", "H -0.615 -0.959 -0.349", "H 0.349 -2.216 0.215", "H -0.440 -1.228 1.343", "H 0.806 -0.218 2.908", "H -0.632 -0.130 3.484", "H 2.603 -1.157 0.118", "H 2.353 0.326 -0.372", "H 2.443 -3.454 0.520", "H 2.254 -3.184 -0.987"], "saddle 2": ["F -2.263 -2.073 1.789", "Si -1.645 -1.002 0.709", "F -2.461 0.271 1.535", "N -0.091 -0.228 1.176", "Si 0.064 0.601 2.743", "N -2.454 -0.599 -0.750", "Si -3.473 0.767 -1.041", "F -0.793 -2.294 -0.047", "F 0.499 0.650 -2.716", "N 1.316 -1.757 -1.851", "O 2.873 -1.066 0.403", "O 3.051 1.678 0.257", "O 0.376 1.558 -0.541", "H 0.116 0.705 0.263", "H -0.664 -0.115 3.813", "H -0.430 1.988 2.616", "H 1.510 0.621 3.063", "H -2.234 -1.172 -1.562", "H -3.833 0.738 -2.483", "H -2.798 2.062 -0.763", "H -4.733 0.740 -0.255", "H 2.117 1.814 -0.016", "H 1.710 -2.398 -2.545", "H 1.023 -0.853 -2.301", "H 2.016 -1.552 -1.102", "H 0.716 -0.844 1.019", "H 3.025 -0.089 0.393", "H 3.744 -1.463 0.551", "H 0.493 -2.181 -1.396", "H 3.119 2.097 1.128", "H 0.408 1.146 -1.590", "H -0.303 2.251 -0.499"], "intermediate 2": ["F 0.534 -2.188 -2.954", "Si -0.053 -1.219 -1.775", "F -1.633 -1.427 -2.369", "N -0.543 -2.172 -0.271", "Si 0.649 -3.306 0.495", "N -0.176 0.478 -1.910", "Si -1.497 1.387 -2.568", "F 1.525 -1.125 -1.091", "F -1.146 -0.498 1.602", "N -1.333 2.108 1.228", "O 2.489 0.649 0.829", "O 0.999 -0.078 3.025", "O 1.115 2.865 0.063", "H -0.814 -1.449 0.491", "H 1.566 -2.521 1.334", "H 1.348 -4.042 -0.576", "H -0.162 -4.228 1.319", "H 0.619 1.026 -1.587", "H -1.086 2.814 -2.546", "H -1.817 1.013 -3.968", "H -2.739 1.257 -1.764", "H 1.306 -0.919 3.395", "H -2.143 2.378 0.660", "H -1.431 2.540 2.152", "H -1.424 -2.666 -0.464", "H -0.449 2.451 0.780", "H 0.164 -0.299 2.531", "H 2.007 0.370 1.646", "H 2.212 0.003 0.152", "H -1.298 1.053 1.338", "H 1.678 2.096 0.347", "H 1.532 3.647 0.456"], "saddle 3": ["F -0.346 -2.403 -2.497", "Si 0.004 -1.311 -1.321", "F -1.519 -0.574 -1.306", "N -0.667 -2.365 0.134", "Si 0.165 -3.924 0.542", "N 0.709 0.094 -2.036", "Si -0.098 1.449 -2.732", "F 1.507 -1.947 -0.909", "F 0.283 -0.045 0.956", "N -1.863 1.497 0.892", "O 1.767 2.085 0.591", "O 1.574 -1.041 3.037", "O -0.307 3.879 0.712", "H -0.593 -1.712 0.932", "H 1.376 -3.612 1.317", "H 0.450 -4.645 -0.711", "H -0.798 -4.687 1.367", "H 1.725 0.109 -2.081", "H 0.944 2.316 -3.345", "H -1.060 1.058 -3.798", "H -0.852 2.273 -1.755", "H 1.793 -0.287 3.602", "H -1.467 2.461 0.837", "H -2.398 1.287 0.044", "H -1.674 -2.513 -0.003", "H -2.474 1.415 1.709", "H 1.094 -0.647 2.266", "H 1.249 1.240 0.657", "H 2.233 2.032 -0.256", "H -1.052 0.823 0.962", "H 0.505 3.313 0.658", "H -0.211 4.380 1.535"], "intermediate 3": ["F 1.109 -0.043 2.344", "Si 0.687 -0.173 0.703", "F 0.398 -0.387 -0.987", "N 1.908 -1.769 0.610", "Si 1.930 -2.730 -0.910", "N -0.735 -1.217 1.100", "Si -1.056 -1.889 2.656", "F -0.163 1.286 0.722", "F 2.120 0.709 0.278", "N -1.780 1.193 -1.790", "O -3.090 0.296 0.574", "O 1.937 3.118 -0.955", "O -0.671 3.773 -1.510", "H 2.855 -1.425 0.812", "H 2.510 -1.899 -1.980", "H 0.556 -3.178 -1.200", "H 2.795 -3.910 -0.670", "H -1.022 -1.827 0.333", "H -2.221 -2.808 2.535", "H -1.399 -0.839 3.647", "H 0.069 -2.688 3.227", "H 1.682 -2.378 1.405", "H -1.443 2.182 -1.734", "H -0.960 0.566 -1.722", "H -2.398 0.974 -0.978", "H -2.277 1.036 -2.671", "H -3.189 1.005 1.227", "H -2.247 -0.171 0.828", "H 1.984 2.238 -0.519", "H 2.506 3.043 -1.735", "H -0.679 4.344 -2.292", "H 0.284 3.566 -1.348"], "intermediate 4": ["F 2.303 0.433 1.580", "Si 1.251 -0.413 0.547", "F 2.032 -1.875 0.937", "N 0.479 1.143 0.031", "Si 1.148 2.707 0.326", "N 2.650 -0.260 -0.891", "Si 2.181 -0.669 -2.579", "F 0.274 -1.289 -0.574", "F 0.133 -0.699 1.815", "N -2.007 1.224 1.540", "O -1.758 -2.627 2.001", "O -3.476 -0.973 0.571", "O -2.089 -0.859 -1.848", "H -0.021 1.086 -0.857", "H 1.064 3.079 1.762", "H 0.357 3.701 -0.451", "H 2.572 2.854 -0.093", "H 3.028 0.693 -0.854", "H 0.988 0.119 -2.936", "H 3.312 -0.289 -3.457", "H 1.955 -2.124 -2.655", "H -2.951 -1.657 1.049", "H -2.477 2.117 1.364", "H -1.831 1.130 2.544", "H -1.004 -2.003 1.918", "H -1.087 1.188 1.020", "H -3.080 -0.951 -0.331", "H -1.467 -3.434 1.550", "H 3.432 -0.858 -0.598", "H -2.616 0.431 1.215", "H -1.207 -0.961 -1.432", "H -2.086 0.036 -2.217"], "saddle 4": ["F -1.617 -0.741 -0.517", "Si -1.421 0.874 -0.932", "F -2.850 1.090 -1.714", "N -0.544 2.365 -0.985", "Si 0.711 2.817 -2.074", "N 0.969 0.059 0.433", "Si 1.518 1.187 1.623", "F -2.023 1.231 0.623", "F -0.564 0.325 -2.307", "N -1.859 -0.897 2.505", "O 1.449 -1.575 -2.632", "O 0.016 -2.899 1.889", "O -0.143 -3.050 -0.847", "H -0.692 2.992 -0.197", "H 1.894 1.915 -2.031", "H 0.260 2.875 -3.489", "H 1.169 4.177 -1.683", "H 0.716 -0.873 0.759", "H 0.420 1.426 2.592", "H 1.886 2.451 0.946", "H 2.705 0.736 2.407", "H 0.925 -2.782 2.202", "H -0.778 -2.309 -0.811", "H -1.903 -0.140 1.798", "H 2.294 -1.209 -2.328", "H -1.652 -0.493 3.425", "H -1.119 -1.600 2.254", "H 0.811 -0.838 -2.543", "H 1.538 -0.034 -0.407", "H -2.770 -1.367 2.549", "H 0.086 -3.026 0.909", "H 0.570 -2.686 -1.416"], "the products' complex": ["F -0.969 2.479 2.419", "Si -0.904 1.546 1.077", "F -0.412 2.918 0.166", "N -2.258 1.280 0.043", "Si -3.543 0.134 0.305", "N 0.265 -2.284 1.442", "Si 1.573 -2.356 2.587", "F -1.331 0.180 2.014", "F 0.563 0.876 0.805", "N 1.169 -1.431 -1.186", "O 1.105 2.375 -2.047", "O 3.124 0.677 -1.167", "O -0.753 0.287 -2.411", "H -2.478 2.044 -0.596", "H -3.056 -1.263 0.198", "H -4.225 0.294 1.614", "H -4.542 0.368 -0.769", "H -0.403 -1.523 1.597", "H 2.443 -3.498 2.210", "H 1.152 -2.542 4.003", "H 2.336 -1.089 2.499", "H 2.490 1.344 -1.521", "H 1.435 -2.239 -1.756", "H 1.976 -0.778 -1.109", "H 0.618 2.716 -1.266", "H 0.393 -0.912 -1.652", "H 3.817 0.605 -1.841", "H 1.256 3.142 -2.620", "H -0.255 -3.154 1.310", "H 0.863 -1.758 -0.232", "H -1.325 0.524 -1.653", "H -0.121 1.038 -2.461"], "saddle 5": ["F -0.297 2.131 -2.931", "Si -0.397 1.054 -1.694", "F -1.305 0.004 -2.712", "N -1.680 1.100 -0.554", "Si -3.168 0.221 -0.610", "N 0.887 -0.200 -1.642", "Si 1.371 -1.033 -3.137", "F 0.576 2.113 -0.741", "F 0.563 -1.754 2.130", "N -0.625 0.487 2.966", "O 1.438 2.043 1.859", "O 2.795 -0.365 1.780", "O 0.065 -2.115 -0.206", "H -1.537 1.685 0.266", "H -2.960 -1.252 -0.647", "H -3.907 0.545 0.639", "H -4.031 0.581 -1.764", "H 1.711 0.139 -1.135", "H 2.765 -1.491 -2.934", "H 1.312 -0.127 -4.306", "H 0.492 -2.200 -3.356", "H 0.419 -1.206 -0.840", "H -0.694 0.549 3.987", "H -0.260 -0.459 2.682", "H -1.552 0.649 2.559", "H 0.055 1.201 2.607", "H 2.025 1.248 1.845", "H 1.142 2.136 0.932", "H 3.423 -0.551 2.493", "H 2.013 -0.945 1.959", "H -0.894 -2.229 -0.318", "H 0.257 -1.959 0.824"], "intermediate 5": ["F -0.211 2.575 1.027", "Si -0.872 1.524 -0.123", "F -2.019 1.074 0.957", "N -0.993 2.748 -1.311", "Si -1.534 2.599 -2.953", "N 0.662 0.510 -0.017", "Si 2.154 1.182 -0.797", "F -1.520 0.369 -1.226", "F 1.102 -0.245 2.475", "N -1.248 -1.454 2.605", "O 2.435 -2.288 1.577", "O 0.970 -2.345 -0.706", "O -1.705 -2.218 -0.092", "H -0.698 3.679 -1.023", "H -0.717 1.640 -3.737", "H -1.397 3.944 -3.570", "H -2.955 2.182 -3.061", "H 0.873 0.309 1.011", "H 2.370 2.544 -0.277", "H 3.260 0.277 -0.429", "H 1.914 1.179 -2.252", "H 1.419 -2.795 -1.436", "H -1.977 -0.811 2.930", "H -1.226 -2.269 3.225", "H 2.302 -3.033 2.180", "H -0.306 -0.964 2.616", "H 1.561 -2.435 0.088", "H 1.954 -1.518 1.994", "H 0.525 -0.433 -0.425", "H -1.467 -1.761 1.627", "H -1.887 -1.366 -0.529", "H -0.771 -2.402 -0.347"], "saddle 6": ["F 1.170 2.214 0.747", "Si 0.010 1.329 -0.069", "F -1.103 1.740 1.090", "N -0.191 2.357 -1.439", "Si -1.371 2.229 -2.695", "N 1.448 0.167 -0.564", "Si 2.324 0.626 -2.083", "F -1.019 0.108 -0.590", "F 0.382 -0.415 1.940", "N -2.222 -0.635 2.309", "O 2.962 -0.131 2.027", "O 0.313 -2.569 0.476", "O -2.415 -2.858 0.534", "H 0.313 3.242 -1.407", "H -1.218 0.977 -3.478", "H -1.185 3.387 -3.606", "H -2.770 2.257 -2.187", "H 2.130 0.127 0.214", "H 2.796 2.014 -1.937", "H 3.471 -0.305 -2.179", "H 1.410 0.436 -3.221", "H 0.893 -3.257 0.834", "H -2.668 0.210 1.942", "H -2.531 -0.794 3.273", "H 1.986 -0.279 2.139", "H -1.173 -0.506 2.262", "H 0.378 -1.805 1.112", "H 3.360 -1.011 2.093", "H 1.098 -0.799 -0.645", "H -2.470 -1.455 1.714", "H -2.680 -3.710 0.910", "H -1.427 -2.890 0.485"], "intermediate 6": ["F -3.143 0.917 0.426", "Si -1.607 1.140 -0.235", "F -1.791 -0.214 -1.227", "N 0.205 1.335 -0.927", "Si 0.438 2.330 -2.407", "N -0.853 -0.026 1.141", "Si -1.921 -0.522 2.505", "F -2.184 2.163 -1.445", "F -1.304 2.444 0.793", "N -0.550 -3.055 -0.799", "O 3.025 -0.906 0.944", "O 1.441 -1.270 -1.234", "O 1.654 1.305 1.750", "H 0.789 1.714 -0.167", "H 0.043 3.722 -2.124", "H -0.330 1.723 -3.509", "H 1.886 2.276 -2.719", "H -0.492 -0.871 0.682", "H -2.444 0.690 3.160", "H -2.981 -1.403 1.982", "H -1.064 -1.275 3.450", "H 0.610 0.391 -1.106", "H -0.526 -3.881 -1.401", "H 2.508 -1.083 0.116", "H -1.407 -2.543 -1.022", "H -0.645 -3.396 0.161", "H 3.939 -0.772 0.651", "H 2.246 0.540 1.538", "H 1.870 -1.490 -2.073", "H 0.729 -1.979 -1.086", "H -0.005 0.441 1.524", "H 1.865 1.559 2.661"]}, "run_times": ["search by a learned potential (OrbMol-v2) plus a model of solvation (32 atoms): 811 s on 32 vCPUs (Intel Xeon).", "convergence of saddles, with the descents to their ends, by B3LYP-D4 in C-PCM water, in PySCF, 14 runs (32 atoms): 483 to 1,625 s each on 16 vCPUs (AMD EPYC, Intel Xeon).", "relaxation of the lowest candidates by B3LYP-D4 in C-PCM water, in PySCF, 9 runs (32 atoms): 392 to 886 s each on 16 vCPUs (AMD EPYC, Intel Xeon).", "vibrations by B3LYP-D4 in C-PCM water, in PySCF, 14 runs (32 atoms): 802 to 1,618 s each on 32 vCPUs (AMD EPYC, Intel Xeon).", "def2-TZVPD single points in PySCF, in four functionals in SMD water, and in ωB97M-V also in C-PCM and a vacuum, 19 runs (32 atoms): 641 to 1,217 s each on 8 vCPUs (AMD EPYC, Intel Xeon).", "search by a learned potential (OrbMol-v2) plus a model of solvation, 2 runs (15 to 17 atoms): 138 to 483 s each on 16 vCPUs (AMD EPYC).", "relaxation of the lowest candidates by B3LYP-D4 in C-PCM water, in PySCF, 5 runs (2 to 17 atoms): 12 to 218 s each on 4 vCPUs (AMD EPYC).", "vibrations by B3LYP-D4 in C-PCM water, in PySCF, 2 runs (15 to 17 atoms): 161 to 170 s each on 16 vCPUs (AMD EPYC).", "search by a learned potential (OrbMol-v2) plus a model of solvation, 3 runs (2 to 10 atoms): 11 to 213 s each on 4 vCPUs (AMD EPYC).", "vibrations by B3LYP-D4 in C-PCM water, in PySCF, 3 runs (2 to 10 atoms): 7 to 110 s each on 4 vCPUs (AMD EPYC).", "def2-TZVPD single points in PySCF, in four functionals in SMD water, and in ωB97M-V also in C-PCM and a vacuum, 5 runs (2 to 17 atoms): 11 to 197 s each on 4 vCPUs (AMD EPYC)."]}